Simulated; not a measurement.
{"formula": "Ca4LaO(BO3)3", "space_group": "Cm", "property": "relaxed structure and ground state", "method": {"name": "optB88-vdW", "program": "VASP 6.6.1", "in_general": "The crystal is relaxed with density functional theory in VASP, a plane-wave PAW code, using optB88-vdW, a nonlocal van der Waals functional, with spin. DFT starts from a learned potential's guess (PET-MAD or PET-OMat) where that lies near the starting structure, and from the starting structure too where the guess goes far. A few collinear magnetic orders are tried wherever a moment survives, and the relaxation keeps the starting symmetry unless such an order lowers it. All this is at 0 K, for perfectly ordered crystals, without zero-point energy, spin–orbit coupling or a Hubbard U. VASP gives the energies, forces and stresses, and our own optimiser moves the atoms and the cell, with the stress corrected for the finite cutoff."}, "structure": {"cell": {"a": 8.149, "b": 16.104, "c": 3.622, "beta": 101.27}, "sites": [["Ca", "4b", 0, 0.1143, 0], ["Ca", "4b", 0.1288, 0.3182, 0.3368], ["La", "2a", 0.3537, 0, 0.6639], ["B", "2a", 0.7406, 0, 0.3757], ["B", "4b", 0.3132, 0.1958, 0.7578], ["O", "2a", 0.1725, 0, 0.0805], ["O", "2a", 0.567, 0, 0.2748], ["O", "4b", 0.1594, 0.1691, 0.5582], ["O", "4b", 0.3231, 0.2706, 0.9474], ["O", "4b", 0.3255, 0.425, 0.4254], ["O", "4b", 0.4561, 0.1481, 0.7621]], "relaxed_in": "optB88-vdW", "starting_structure": "a measured one from the Crystallography Open Database", "before_relaxation": {"space_group": "Cm", "cell": {"a": 8.183, "b": 16.11, "c": 3.623, "beta": 101.36}, "sites": [["Ca", "4b", 0, 0.1138, 0], ["Ca", "4b", 0.124, 0.32, 0.3307], ["La", "2a", 0.3505, 0, 0.6651], ["B", "2a", 0.7419, 0, 0.3761], ["B", "4b", 0.3127, 0.1954, 0.7531], ["O", "2a", 0.1752, 0, 0.0811], ["O", "2a", 0.5707, 0, 0.2791], ["O", "4b", 0.1591, 0.1699, 0.5582], ["O", "4b", 0.3238, 0.2703, 0.9421], ["O", "4b", 0.3274, 0.4256, 0.4252], ["O", "4b", 0.454, 0.1478, 0.7587]]}}, "values": {"volume_Å3_per_atom": 12.95, "density_g_per_cm3": 3.5, "formation_energy_eV_per_atom": -3.254, "band_gap_eV": 4.42, "least_direct_gap_eV": 4.42, "magnetic_order": "none"}, "measured": ["Measured at an unlisted temperature: a = 8.183 Å, b = 16.110 Å, c = 3.623 Å and β = 101.36° (Zhurnal Neorganicheskoi Khimii 48, 5, 2003; COD 1510887). The relaxed volume is 0.5% smaller. In the measured cell, the relaxed fractional coordinates put every atom within 0.05 Å of its measured place."], "notes_on_the_results": {"notes": ["Relaxed Ca₄LaO(BO₃)₃: space group Cm, 18 atoms in the primitive cell, 12.95 Å³ per atom, 3.50 g/cm³", "Neighbours: Ca1 has 6 O at 2.30 to 2.42 Å [CaO₆ octahedron, angles 80 to 100°]. Ca2 has 8 O (6 at 2.33 to 2.57 and 2 at 2.97 to 2.98 Å). La has 6 O at 2.31 to 2.53 Å [LaO₆ octahedron, angles 74 to 105°; 2 more O at 3.14 Å]. B1 and B2 have 3 O at 1.38 to 1.39 Å. O1 has 2 Ca at 2.30 Å and 2 La at 2.31 and 2.33 Å. O2 has 1 B at 1.39 Å, 2 La at 2.44 and 2.53 Å and 2 Ca at 2.97 Å. O3 and O5 have 1 B at 1.39 Å and 3 Ca at 2.33 to 2.53 Å. O4 has 1 B at 1.38 Å and 4 Ca (3 at 2.33 to 2.57 and 1 at 2.98 Å). O6 has 1 B at 1.39 Å, 2 Ca at 2.34 Å and 1 La at 2.53 Å. The shortest Ca–B distance is 2.75 Å, Ca–Ca 3.59 Å, La–La 3.62 Å and Ca–La 3.81 Å.", "Formation energy: −3.254 eV per atom, from fcc Ca (space group Fm-3m), double hcp La (space group P6_3/mmc), α-rhombohedral B (space group R-3m) and O₂ molecules.", "Magnetism: no moments survive from a start with parallel spins.", "Band gap (optB88-vdW): 4.42 eV, direct, at Γ."]}, "run_times": {"this_calculation": ["VASP, optB88-vdW single point, 2 runs (18 atoms): 85 s (20 k-points, spin-polarised, light settings) and 3.4 min (84 k-points) on 32 vCPUs.", "The learned potential PET-OMat, finite-difference Hessian to precondition DFT's relaxation (18 atoms): 16 s on 4 vCPUs (AMD EPYC).", "VASP, optB88-vdW relaxation (18 atoms, 20 k-points, 3 steps): 2.2 min on 32 vCPUs (AMD EPYC).", "VASP, optB88-vdW single point with band energies (18 atoms, 48 k-points, bands at 99 k-points): 4.0 min on 32 vCPUs (AMD EPYC).", "Together these used 5.8 vCPU-hours."]}}